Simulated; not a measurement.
{"formula": "SmNbO4", "space_group": "C2/c", "property": "the electronic and static permittivities, Born charges and optical vibrations at Γ", "method": {"name": "a repeat of the dielectric response, starting from the crystal as relaxed in r²SCAN", "program": "VASP 6.6.1", "run_in": "r²SCAN", "the_first_calculation_was_run_in": "r²SCAN", "as_run": ["VASP calculated the response to a field from finite fields, and the vibrations at Γ from displacements in r²SCAN, for the crystal as our DFT code relaxed it."], "by_quantity": ["birefringence: r²SCAN, of the electrons alone, at long wavelengths; in size", "refractive index: r²SCAN, of the electrons alone, at long wavelengths"], "the_first_calculation_in_general": "Perturbation theory gives the electronic permittivity and, except in most magnets, the Born charges. Where it can't take the ground state's functional, another stands in. Harmonic vibrations give the ions' part. Against measurements, r²SCAN's electronic permittivity was typically 5% off (HSE06's 2%), at worst 31% high or 66% low, and the top frequency 3%. Across 120 crystals, r²SCAN's static permittivity was typically 4% off below 20, and 21% above. Our DFT code gives the electrons' response and force constants. A repeat uses VASP. Our own scripts take slopes where runs give only forces or Berry phases, impose symmetry and sum rules, find the modes, and apply Gonze and Lee's formulas.", "caveats": ["VASP's response to a field is on a fixed k-mesh, and unlike our DFT code's has no test of its own error.", "Our PAW files hold the 4f electrons of Sm in the core, as those of a trivalent ion, so its 4f moments and levels are left out unless a method treats that shell by name."]}, "notes": ["VASP calculated the response to a field from finite fields, and the vibrations at Γ from displacements in r²SCAN, for the crystal as our DFT code relaxed it.", "VASP's response to a field is on a fixed k-mesh, and unlike our DFT code's has no test of its own error. We set its finite fields up to 2.5 times as strong as those from which VASP warns of tunnelling.", "The f projector that our DFT code uses for Sm was set by agreement with VASP, so the two codes aren't wholly independent here."], "structure": {"cell": {"a": 7.204, "b": 11.203, "c": 5.151, "beta": 131.66}, "sites": [["Sm", "4e", 0, 0.1285, 0.25], ["Nb", "4e", 0, 0.6075, 0.25], ["O", "8f", 0.1553, 0.2916, 0.6604], ["O", "8f", 0.2437, 0.4671, 0.1927]], "relaxed_in": "r²SCAN", "starting_structure": "a calculated one from the Materials Project"}, "values": {"electronic_permittivity": 4.45, "static_permittivity": 20.2, "refractive_index": 2.11, "birefringence": 0.108, "lowest_optical_vibration_at_Γ_in_cm⁻¹": 117, "highest_vibration_at_Γ_without_the_longitudinal_shift_in_cm⁻¹": 811, "highest_vibration_at_Γ_with_the_longitudinal_shift_in_cm⁻¹": 840}, "notes_on_the_results": {"notes": ["Electronic permittivity ε∞, with the ions held: 4.26 along b, and from 4.38 to 4.72 in the plane of a and c, with a mean of 4.45. Well below the gap and above the vibrations, the mean gives a refractive index of 2.110, and the birefringence is 0.108.", "Born charges in e, as means over directions: Sm +4.39, Nb +5.37 (principal values +4.75, +5.11 and +6.25), O1 −2.43 (principal values −4.11, −1.90 and −1.26), O2 −2.45 (principal values −3.78, −1.83 and −1.75).", "Static permittivity, with the ions free and the cell held: 12.8 along b, and from 14.9 to 32.9 in the plane of a and c, with a mean of 20.2. Of the 15.7 that the ions add to the mean, 7.26 comes from the vibration at 124 cm⁻¹ (kinetic energy 85% O and 11% Nb), 1.61 from that at 234 cm⁻¹ (90% O) and 1.58 from that at 170 cm⁻¹ (86% O and 14% Sm). The polar vibrations' mean frequency, weighted by what each adds and taken over inverse squares, is 160 cm⁻¹.", "Optical vibrations at Γ, without the longitudinal shift, run from 117 to 811 cm⁻¹, and number 33. The lowest one's kinetic energy is 49% Nb, 32% Sm and 19% O, and the highest one's 96% O. With the field that a long polar wave brings, the highest frequency in any direction is 840 cm⁻¹, and that vibration's kinetic energy is 81% O and 18% Nb."]}, "run_times": {"this_calculation": ["VASP, r²SCAN finite-field permittivity and Born charges with their ground state (12 atoms, 4×4×4 k-mesh): 48 min on 16 vCPUs (AMD EPYC).", "VASP, r²SCAN forces in one displaced cell for Γ phonons, 18 runs (12 atoms, 60 k-points): 98 s to 3.8 min each on 16 vCPUs, summing to 44 min.", "Together these used 24 vCPU-hours."]}}